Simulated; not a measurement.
{"series": "Kinks every 2.5 periods in the B step (close-packed, with a triangular microfacet) between the (111) terraces of fcc crystals", "what_changes": "the crystal", "about": "These values are gathered from the members' own records, and the series may have further members that aren't given here. A pair of members is compared in the methods that have both. The methods disagree on it if two put it in opposite orders, each by more than any stated margin, and it's otherwise too close to tell if one is within that margin. Signs are counted likewise. A percentage is null where the mean size is within the margin. Agreement between methods doesn't show that they're right.", "quantities": [{"quantity": "the kink's energy, in meV", "methods_and_checks": [{"for": ["Al"], "about": "Single points in VASP on PBEsol's structures, each stretched to the method's own bulk lattice, at 0 K and with no reconstruction. The slabs are about 24 Å thick, with 0.6 eV of smearing. The k-mesh is about 1.4 times as dense each way as our usual one. The method missed our check against ten measured kink energies: r²SCAN+rVV10 was within about 35% on Cu, Ag and Ni, up to 53% high on Pt, and far off on Pb. It was far off on TiN too, in a comparison that isn't like for like."}, {"for": ["Cu"], "about": "Single points in VASP on PBEsol's structures, each stretched to the method's own bulk lattice, at 0 K and with no reconstruction. The slabs are about 18 Å thick, with 0.3 eV of smearing. The k-mesh is about 1.4 times as dense each way as our usual one. The method missed our check against ten measured kink energies: r²SCAN+rVV10 was within about 35% on Cu, Ag and Ni, up to 53% high on Pt, and far off on Pb. It was far off on TiN too, in a comparison that isn't like for like."}, {"for": ["Ir", "Ni", "Rh"], "about": "Single points in VASP on PBEsol's structures, each stretched to the method's own bulk lattice, at 0 K and with no reconstruction. The slabs are about 12.5 Å thick, with 0.3 eV of smearing. The method missed our check against ten measured kink energies: r²SCAN+rVV10 was within about 35% on Cu, Ag and Ni, up to 53% high on Pt, and far off on Pb. It was far off on TiN too, in a comparison that isn't like for like."}, {"for": ["Pt"], "about": "Single points in VASP on PBEsol's structures, each stretched to the method's own bulk lattice, at 0 K and with no reconstruction. The slabs are about 18 Å thick, with 0.3 eV of smearing. The method missed our check against ten measured kink energies: r²SCAN+rVV10 was within about 35% on Cu, Ag and Ni, up to 53% high on Pt, and far off on Pb. It was far off on TiN too, in a comparison that isn't like for like."}, {"for": ["fcc Co"], "about": "Single points in VASP on PBEsol's structures, each stretched to the method's own bulk lattice, at 0 K and with no reconstruction. The slabs are about 12.5 Å thick, with 0.3 eV of smearing. The method missed our check against ten measured kink energies: r²SCAN+rVV10 was within about 35% on Cu, Ag and Ni, up to 53% high on Pt, and far off on Pb. It was far off on TiN too, in a comparison that isn't like for like. For cobalt, r²SCAN+rVV10 may be unreliable. Unlike PBEsol, RPBE and the LDA, it puts the fcc crystal below the hcp one in our runs, and its energies of steps on fcc Co(100) are 53 to 71% above PBEsol's."}], "members": [{"member": "Al", "note": "A numerical check moves PBEsol's 75 meV by 9 meV, so the values may be off by about as much.", "r²SCAN+rVV10": 81.0, "PBEsol": 75.0, "RPBE": 53.0, "LDA": 68.0}, {"member": "Cu", "r²SCAN+rVV10": 162.0, "PBEsol": 161.0, "RPBE": 123.0, "LDA": 173.0}, {"member": "Ir", "r²SCAN+rVV10": 351.0, "PBEsol": 364.0, "RPBE": 308.0, "LDA": 368.0}, {"member": "Ni", "r²SCAN+rVV10": 260.0, "PBEsol": 228.0, "RPBE": 192.0, "LDA": 240.0}, {"member": "Pt", "r²SCAN+rVV10": 315.0, "PBEsol": 317.0, "RPBE": 262.0, "LDA": 326.0}, {"member": "Rh", "note": "In r²SCAN+rVV10, spin lowers the thinner kinked slab by 4 meV for each kink, so that method's values, which are without spin, aren't of its lowest state. The other methods weren't tried with spin.", "r²SCAN+rVV10": 284.0, "PBEsol": 293.0, "RPBE": 239.0, "LDA": 304.0}, {"member": "fcc Co", "r²SCAN+rVV10": 148.0, "PBEsol": 257.0, "RPBE": 206.0, "LDA": 283.0}], "agreement": {"margin": 15.0, "all methods": {"on_each_member's_sign": {"agree": 7, "disagree": 0}, "on_each_pair's_order": {"agree": 19, "disagree": 1, "too_close_to_tell": 1}}, "PBEsol against r²SCAN+rVV10": {"on_each_member's_sign": {"agree": 7, "disagree": 0}, "on_each_pair's_order": {"agree": 19, "disagree": 1, "too_close_to_tell": 1}, "mean_difference": 13.4, "mean_absolute_difference_as_percent_of_the_mean_size": 10.7, "mean_absolute_difference_in_changes_between_members_as_percent_of_their_mean_size": 37.2}, "RPBE against r²SCAN+rVV10": {"on_each_member's_sign": {"agree": 7, "disagree": 0}, "on_each_pair's_order": {"agree": 19, "disagree": 0, "too_close_to_tell": 2}, "mean_difference": -31.1, "mean_absolute_difference_as_percent_of_the_mean_size": 20.9, "mean_absolute_difference_in_changes_between_members_as_percent_of_their_mean_size": 34.3}, "LDA against r²SCAN+rVV10": {"on_each_member's_sign": {"agree": 7, "disagree": 0}, "on_each_pair's_order": {"agree": 19, "disagree": 1, "too_close_to_tell": 1}, "mean_difference": 23.0, "mean_absolute_difference_as_percent_of_the_mean_size": 14.2, "mean_absolute_difference_in_changes_between_members_as_percent_of_their_mean_size": 42.4}}}]}